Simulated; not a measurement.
{"formula": "C13H12N4O2", "space_group": "P-1", "property": "orbital make-up of the electronic states", "method": {"name": "r²SCAN+rVV10, with Löwdin's projections of the states", "program": "our DFT code", "known_error": "In our tests on 61 crystals, our DFT code and VASP agreed within 0.05 eV on a centre and 1 point on a share nine times in ten, but another choice of orbitals often changes a share by 10 to 60% of itself, and typically moves a centre by 0.1 eV, or by 0.3 for an early metal's d and 0.7 for a metal's p."}, "notes": ["Our DFT code projects the states on free atoms' orbitals, made orthogonal by Löwdin's method, and our own script averages over energy, so counts and shares are approximate.", "A shell's centre is the mean energy of the middle 80% of its filled states, over all its element's atoms, and its marks are the means around their 10% and 90% points. Its count includes its share of the bonds, so a formally empty shell has one too.", "Energies are from the valence-band top, and states are counted down to −12 eV. A shell may have gaps between its marks, so its centre is a mean and needn't be a level. Weight in a distant band can pull a mark far out, and the centre too.", "The shares of the highest filled and the lowest empty state are means over any states that are degenerate with them. Those within 0.3 eV can differ, since a flatter band nearby can outweigh that state.", "The rest of the states lies in shells that aren't named, such as most elements' outer s, or in no orbital, as between the atoms.", "The remaining notes are on the crystal's structure and ground state.", "In a crystal of molecules, the gap in r²SCAN+rVV10 was typically 35 to 45% narrower than by G₀W₀ in our tests."], "caution": "Some of these results are doubtful; see the notes after them.", "values": {"filled_shells": {"C 2p": {"electrons_per_atom": 2.6, "centre_eV": -5.8, "lower_mark_eV": -10.2, "upper_mark_eV": -1.6}, "H 1s": {"electrons_per_atom": 0.6, "centre_eV": -7.16, "lower_mark_eV": -10.6, "upper_mark_eV": -4.2}, "O 2p": {"electrons_per_atom": 4.7, "centre_eV": -5.11, "lower_mark_eV": -9.6, "upper_mark_eV": -1.7}, "N 2p": {"electrons_per_atom": 3.3, "centre_eV": -5.16, "lower_mark_eV": -10.1, "upper_mark_eV": -2.0}}, "shares_within_0.3_eV_of_the_valence_band_top_percent": {"C 2p": 62, "O 2p": 35, "N 2p": 1, "the rest": 1}, "shares_within_0.3_eV_of_the_conduction_band_bottom_percent": {"C 2p": 63, "N 2p": 32, "the rest": 4}, "shares_of_the_highest_filled_state_percent": {"C 2p": 62, "O 2p": 35, "N 2p": 1, "the rest": 1}, "shares_of_the_lowest_empty_state_percent": {"C 2p": 64, "N 2p": 31, "the rest": 4}}, "structure": {"cell": {"a": 6.539, "b": 9.22, "c": 10.424, "alpha": 108.75, "beta": 103.2, "gamma": 95.96}, "sites": [["C", "2i", 0.0103, 0.0858, 0.4112], ["C", "2i", 0.0178, 0.5742, 0.1422], ["C", "2i", 0.1032, 0.0679, 0.6434], ["C", "2i", 0.1134, 0.1528, 0.5555], ["C", "2i", 0.1796, 0.4602, 0.9573], ["C", "2i", 0.1993, 0.5353, 0.1003], ["C", "2i", 0.2023, 0.8584, 0.0196], ["C", "2i", 0.2581, 0.5489, 0.4857], ["C", "2i", 0.3074, 0.0941, 0.0361], ["C", "2i", 0.3171, 0.9358, 0.1568], ["C", "2i", 0.3683, 0.662, 0.7237], ["C", "2i", 0.482, 0.7862, 0.5781], ["C", "2i", 0.4895, 0.7888, 0.713], ["H", "2i", 0.0308, 0.6334, 0.2528], ["H", "2i", 0.057, 0.8876, 0.7708], ["H", "2i", 0.1209, 0.7382, 0.9702], ["H", "2i", 0.1821, 0.1222, 0.7555], ["H", "2i", 0.1978, 0.2732, 0.5979], ["H", "2i", 0.1665, 0.4498, 0.3933], ["H", "2i", 0.32, 0.4314, 0.9231], ["H", "2i", 0.3307, 0.2008, 0.0149], ["H", "2i", 0.3593, 0.8976, 0.245], ["H", "2i", 0.3631, 0.6566, 0.8253], ["H", "2i", 0.386, 0.6156, 0.2916], ["H", "2i", 0.4264, 0.1206, 0.4395], ["O", "2i", 0.0273, 0.1724, 0.3294], ["O", "2i", 0.3965, 0.571, 0.1932], ["N", "2i", 0.1981, 0.9579, 0.9455], ["N", "2i", 0.254, 0.5421, 0.6103], ["N", "2i", 0.3666, 0.666, 0.4646], ["N", "2i", 0.3847, 0.0872, 0.1667]], "relaxed_in": "r²SCAN+rVV10", "starting_structure": "a measured one from the Crystallography Open Database"}, "ground_state": {"method": "r²SCAN+rVV10", "program": "our DFT code", "energy_above_hull_meV_per_atom": 241, "magnetic_order": "none"}, "notes_on_the_results": {"notes": ["What a shell has below the lowest energy that is counted, as in the 2s bands of N, O and F, is left out, so its count can be short. That limit may run through a band here, so the marks and centres of C 2p, H 1s and N 2p may depend on it.", "The remaining notes are on the crystal's structure and ground state.", "Its volume ends 7% smaller than in the measured structure from which it began. The calculation leaves out thermal and zero-point expansion."]}, "run_times": {"this_property": ["Our DFT code, r²SCAN+rVV10 single point with density of states (62 atoms, 36 k-points, 378-point k-mesh for the density of states): 4.2 min on 16 vCPUs (Intel Xeon)."]}}